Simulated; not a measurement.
{"subject": "Segregation of Si in place of Al to the metastable form of the Σ5 (310)[001] symmetric tilt boundary of CuAl2 (θ phase)", "series": ["Guests in place of Al at the metastable form of the Σ5 (310)[001] symmetric tilt boundary of CuAl2 (θ phase), in which the guest changes", "Si in place of Al at the grain boundaries of CuAl2 (θ phase), in which the boundary changes"], "method": "Plane-wave PAW r²SCAN, at a cutoff of 450 eV, with no spin–orbit coupling, zero-point energy or entropy. The periodic cell has 168 sites and one guest for every 0.91 nm² of the boundary, 9.6 Å from its images. Its size is fixed, and its second boundary, whose atoms are held, is 13.4 Å away. The learned potential PET-MAD proposed forms at the boundary from 84 starts. r²SCAN relaxed 9 of those forms, mostly the likeliest to be lowest. The perfect crystal, in a cell of 96 sites, was searched likewise. Throughout, the perfect crystal included, the guest replaces one Al atom. It may prefer another sort of site, which isn't compared here. A guest beside a vacancy wasn't tried, and a large one may lie lower there. Relaxations ran to 0.015 eV/Å, looser than the program's default, on 4 k-points with a Gaussian smearing of 0.25 eV. Each energy is a single point on 23 k-points, at a smearing of 0.15 eV, with a search for lower electronic states, extrapolated to no smearing. In those the program solves a few k-points and interpolates to the rest, which isn't its default, and the search's trials take a coarser mesh. The other cells' meshes are about as dense. The other methods are such single points on r²SCAN's lowest structures, scaled to their own volume of CuAl2: PBEsol (360 eV, lengths × 1.0011) and RPBE (360 eV, lengths × 1.0199). Neighbours are an element's atoms up to 1.25 times as far as its nearest. A Bader charge is left out where the program warned that the basins are ill-defined. A segregation energy is a form's energy less that of the guest's lowest form in the perfect crystal, so a negative one means that the boundary binds it. Whether the guest would dissolve or precipitate isn't tested.", "known_errors": "In our tests on 6 cases in conducting compounds, twice the area moved the lowest segregation energy by 0.03 eV on average (3% of the mean size, and at most 0.05 eV), and the change in the work of separation by 0.02 eV on average (2% of the mean size, and at most 0.03 eV). Harder searches on other potentials found a form over 0.05 eV lower, in the bulk or at the boundary, in 1 of 20 random cases, and on the faces in 1 of 20. The wider cells were of NiAl, RuAl and TiN, the searches were in those, ZrN and TaN, and neither had a silicide or an antisite.", "lab_check": "Too few measurements could be compared to pass or fail our segregation energies in conducting compounds. Against the only one, a loosely measured free energy in NiAl, r²SCAN bound the guest too strongly, by 438% of the measured size.", "clean_boundary": {"method": "r²SCAN", "crystal": "θ phase", "sigma": 5, "disorientation_deg": 36.87, "energy_J_m2": 0.562, "excess_volume_A": 0.13, "work_of_separation_J_m2": 2.14, "roomiest_hole_radius_A": 2.15, "roomiest_hole_radius_in_the_bulk_A": 1.85, "repeat_in_coincidence_cells": 1, "found_by": "A search of 3,098 trials on interatomic potentials, ranked by the learned PET-MAD, varied the grains' slide, the boundary's number of atoms and its repeat, at the crystal's composition. r²SCAN relaxed the lowest candidates, and this is the lowest of those that ended soundly, or the simplest that ties with it. "}, "in_the_perfect_crystal": [{"form": "in place of Al", "r²SCAN": {"site_without_the_guest": {"neighbours": "4 Cu at a mean 2.56 Å and 11 Al at a mean 3.04 Å", "Voronoi_volume_A3": 15.6}, "guest_to_neighbours_A": {"Cu": [2.51, 2.51, 2.51, 2.52], "Al": [2.57, 2.82, 2.82, 3.11, 3.11, 3.11, 3.11, 3.21]}, "guest_Voronoi_volume_A3": 15.1, "largest_move_of_the_host_A": 0.14, "guest_Bader_charge_e": -0.69}}], "at_the_boundary": [{"form": "in place of Al, 1.3 Å from the plane", "such_places_per_nm2": 2.2, "r²SCAN": {"site_without_the_guest": {"neighbours": "2 Cu at a mean 2.54 Å and 7 Al at a mean 2.81 Å", "Voronoi_volume_A3": 17.2}, "guest_to_neighbours_A": {"Cu": [2.45, 2.46], "Al": [2.48, 2.61, 2.66, 2.66, 2.93, 2.94, 3.01]}, "guest_Voronoi_volume_A3": 16.2, "largest_move_of_the_host_A": 0.17, "guest_Bader_charge_e": -1.49, "segregation_energy_eV": -0.44}}, {"form": "in place of Al, 2.5 Å from the plane", "such_places_per_nm2": 2.2, "r²SCAN": {"site_without_the_guest": {"neighbours": "4 Cu at a mean 2.50 Å and 8 Al at a mean 2.96 Å", "Voronoi_volume_A3": 15.5}, "guest_to_neighbours_A": {"Cu": [2.44, 2.45, 2.45, 2.45], "Al": [2.48, 2.75, 2.76, 3.07, 3.09]}, "guest_Voronoi_volume_A3": 14.9, "largest_move_of_the_host_A": 0.12, "guest_Bader_charge_e": -0.84, "segregation_energy_eV": -0.32}}, {"form": "in place of Al, 3.5 Å from the plane", "such_places_per_nm2": 2.2, "r²SCAN": {"site_without_the_guest": {"neighbours": "4 Cu at a mean 2.52 Å and 7 Al at a mean 2.91 Å", "Voronoi_volume_A3": 15.1}, "guest_to_neighbours_A": {"Cu": [2.47, 2.48, 2.49, 2.51], "Al": [2.49, 2.71, 2.71, 3.02, 3.04]}, "guest_Voronoi_volume_A3": 14.7, "largest_move_of_the_host_A": 0.11, "guest_Bader_charge_e": -0.91, "segregation_energy_eV": -0.12}}, {"form": "in place of Al, 3.1 Å from the plane", "such_places_per_nm2": 2.2, "r²SCAN": {"site_without_the_guest": {"neighbours": "4 Cu at a mean 2.57 Å and 10 Al at a mean 3.02 Å", "Voronoi_volume_A3": 15.7}, "guest_to_neighbours_A": {"Cu": [2.48, 2.49, 2.54, 2.55], "Al": [2.59, 2.73, 2.73, 3.08, 3.09, 3.12, 3.17, 3.18]}, "guest_Voronoi_volume_A3": 15.4, "largest_move_of_the_host_A": 0.23, "guest_Bader_charge_e": -0.82, "segregation_energy_eV": -0.1}}, {"form": "in place of Al, on the plane (the tightest site)", "such_places_per_nm2": 2.2, "r²SCAN": {"site_without_the_guest": {"neighbours": "4 Cu at a mean 2.40 Å and 8 Al at a mean 2.79 Å", "Voronoi_volume_A3": 13.1}, "guest_to_neighbours_A": {"Cu": [2.34, 2.34, 2.35, 2.36], "Al": [2.62, 2.65, 2.69, 2.69, 2.76, 2.81, 2.81, 3.24]}, "guest_Voronoi_volume_A3": 12.5, "largest_move_of_the_host_A": 0.12, "guest_Bader_charge_e": -1.38, "segregation_energy_eV": -0.05}}, {"form": "in place of Al, 3.5 Å from the plane", "such_places_per_nm2": 2.2, "r²SCAN": {"site_without_the_guest": {"neighbours": "4 Cu at a mean 2.54 Å and 11 Al at a mean 3.04 Å", "Voronoi_volume_A3": 15.4}, "guest_to_neighbours_A": {"Cu": [2.47, 2.48, 2.5, 2.51], "Al": [2.56, 2.83, 2.84, 3.04, 3.08, 3.11, 3.14, 3.14, 3.14]}, "guest_Voronoi_volume_A3": 15.0, "largest_move_of_the_host_A": 0.14, "guest_Bader_charge_e": -0.67, "segregation_energy_eV": -0.03}}, {"form": "in place of Al, 0.6 Å from the plane (the roomiest site)", "such_places_per_nm2": 2.2, "r²SCAN": {"site_without_the_guest": {"neighbours": "4 Cu at a mean 2.67 Å and 10 Al at a mean 3.19 Å", "Voronoi_volume_A3": 18.6}, "guest_to_neighbours_A": {"Cu": [2.55, 2.56, 2.56, 2.57], "Al": [2.65, 2.73, 2.74, 3.02, 3.22, 3.23, 3.26]}, "guest_Voronoi_volume_A3": 17.1, "largest_move_of_the_host_A": 0.45, "guest_Bader_charge_e": -0.75, "segregation_energy_eV": 0.05}}], "lowest_form": {"segregation_energy_eV": {"r²SCAN": -0.44, "PBEsol": -0.32, "RPBE": -0.34}, "agreement": "The methods agree on the sign. In r²SCAN, PBEsol and RPBE the boundary binds the guest. They span 0.12 eV, or 27% of the largest."}, "cohesion": {"method": "The cell is parted at the weakest cut that was found for the clean boundary (others may be as weak) by 13 Å of vacuum, with a dipole correction, and relaxed. The change in the work of separation is the guest's energy on the faces less that in its lowest form at the boundary (Rice and Wang's measure), so a positive one strengthens it and a negative one embrittles it. This is ideal brittle parting, with no plasticity, and it matters only as far as the guest gathers there. r²SCAN relaxed 6 of the potential's forms on the faces.", "lab_check": "Too few measurements could be compared to pass or fail our changes to cohesion in conducting compounds. r²SCAN had the right sign for 0 of 2 guests that mechanical tests find to strengthen NiAl's boundaries, or for 2 of 2 with the guest left where the cut finds it. No other compound was checked.", "with_the_guest_in_its_lowest_form_on_or_just_under_either_face": {"form": "in place of Al, 0.2 Å beneath the outermost plane of a face that ends in Al", "r²SCAN": {"site_without_the_guest": {"neighbours": "2 Cu at a mean 2.51 Å and 4 Al at a mean 2.67 Å"}, "guest_to_neighbours_A": {"Cu": [2.44, 2.44], "Al": [2.49, 2.54, 2.55, 2.62]}, "largest_move_of_the_host_A": 0.11, "change_in_work_function_eV": 0.07, "segregation_energy_eV": -0.57}, "change_in_work_of_separation_eV_per_guest": {"r²SCAN": -0.13, "PBEsol": -0.1, "RPBE": -0.16}, "at_this_coverage": {"r²SCAN": {"J_m2": -0.02, "percent_of_the_clean_work": -1.1}}, "agreement": "The methods agree on the sign. In r²SCAN, PBEsol and RPBE it lowers the work of separation of the boundary. They span 0.06 eV, or 38% of the largest."}, "with_the_guest_left_where_that_cut_finds_it": {"form": "in place of Al, 0.7 Å beneath the outermost plane of a face that ends in Al and Cu, though open to the vacuum", "r²SCAN": {"site_without_the_guest": {"neighbours": "2 Cu at a mean 2.57 Å and 8 Al at a mean 2.92 Å"}, "guest_to_neighbours_A": {"Cu": [2.46, 2.47], "Al": [2.52, 2.52, 2.55, 3.06, 3.07, 3.08]}, "largest_move_of_the_host_A": 0.22, "guest_Bader_charge_e": -1.22, "change_in_work_function_eV": -0.04, "segregation_energy_eV": -0.18}, "change_in_work_of_separation_eV_per_guest": {"r²SCAN": 0.25, "PBEsol": 0.22, "RPBE": 0.18}, "at_this_coverage": {"r²SCAN": {"J_m2": 0.04, "percent_of_the_clean_work": 2.1}}, "agreement": "The methods agree on the sign. In r²SCAN, PBEsol and RPBE it raises the work of this parting, which isn't the easiest. They span 0.07 eV, or 28% of the largest."}}, "structure": {"about": "The lowest form at the boundary, relaxed in r²SCAN, in Å, from the guest outwards. The boundary is normal to z.", "cell": [[9.599, 0.0, 0.0], [-2.4, 9.489, 0.0], [0.0, 0.0, 26.826]], "atoms": "Si 0.00 0.00 0.00; Cu -1.19 1.74 -1.25; Cu 1.21 1.74 -1.25; Al 0.01 -2.26 -1.03; Al 0.01 -0.02 2.61; Al -2.34 0.80 0.98; Al 2.34 0.80 0.98; Al -2.41 -0.50 -1.59; Al 2.43 -0.50 -1.59; Al 0.01 0.25 -3.00; Al 0.00 3.35 0.24; Al -2.42 -1.86 1.99; Al 2.44 -1.84 2.00; Cu -1.17 2.23 2.71; Cu 1.19 2.22 2.72; Cu 1.23 -3.73 0.59; Cu -1.21 -3.74 0.58; Cu -1.19 -2.00 -3.24; Cu 1.21 -2.00 -3.24; Cu -3.58 1.74 -1.27; Cu 3.60 1.75 -1.27; Al 0.01 -3.16 2.80; Al 0.01 3.40 -2.87; Al -2.37 -3.64 -1.68; Al 2.39 -3.64 -1.67; Al -2.39 2.05 -3.53; Cu -1.18 -1.52 4.32; Cu 1.21 -1.53 4.32; Al 2.41 2.05 -3.53; Al 2.40 3.83 1.46; Al -2.38 3.85 1.47; Al 4.80 -0.04 0.07; Al -2.41 4.07 -1.21; Al 2.43 4.08 -1.21; Al -2.39 0.68 4.25; Al 2.41 0.68 4.26; Cu -3.61 2.22 2.68; Cu 3.63 2.21 2.69; Cu 3.59 -3.75 0.59; Cu -3.57 -3.77 0.58; Cu -3.58 -2.01 -3.27; Cu 3.61 -2.01 -3.26; Al 0.00 4.56 2.63; Al -2.38 -0.36 -4.75; Al 2.42 -0.36 -4.75; Al 4.81 -2.36 -1.09; Al 0.01 -4.21 -3.56; Al -4.79 -0.02 2.76; Al 0.01 2.52 4.93; Al 0.02 1.46 -5.38; Al -4.79 0.25 -2.98; Al 0.02 -1.78 -5.47; Al -4.79 3.24 0.30; Cu -3.58 -1.55 4.36; Cu 3.61 -1.54 4.36; Al 0.03 0.06 6.01; Al -2.38 3.91 4.24; Al 2.42 3.91 4.24; Al 4.81 -3.16 2.81; Cu -1.18 3.69 -5.12; Cu 1.22 3.69 -5.12; Al -2.38 -3.56 -4.89; Al 2.41 -3.56 -4.89; Al -4.78 3.40 -2.87; Al -2.38 -3.68 4.89; Al 2.42 -3.68 4.89; Al 0.02 -3.03 6.07; Cu -1.17 -0.12 -6.98; Cu 1.23 -0.12 -6.97; Al -4.79 4.56 2.62; Al -2.37 -1.25 6.65; Al 2.42 -1.24 6.65; Cu -3.58 3.69 -5.13; Cu 3.62 3.69 -5.13; Al -4.78 2.51 4.91; Al 4.81 -4.21 -3.56; Al -2.37 1.93 6.66; Al -4.78 1.46 -5.37; Al 2.44 1.94 6.67; Al -2.37 2.13 -6.73; Al 2.43 2.13 -6.73; Al 4.82 -1.79 -5.49; Al -4.77 0.06 6.01; Cu -1.18 4.19 6.43; Cu 1.23 4.18 6.43; Cu -3.57 -0.12 -6.98; Cu 3.63 -0.12 -6.98; Al 0.04 -4.18 -6.75; Al -2.36 -2.39 -7.32; Al 2.44 -2.39 -7.31; Al 4.82 -3.04 6.09; Cu -1.16 0.37 8.27; Cu 1.24 0.38 8.27; Al 0.03 4.00 -7.39; Al 0.03 2.60 8.03; Cu -3.57 4.18 6.42; Cu 3.63 4.18 6.43; Al 0.04 1.55 -8.48; Al 0.04 -1.74 -8.51; Al 0.05 -1.86 8.50; Cu -3.56 0.38 8.27; Al -2.36 -3.64 7.92; Cu 3.64 0.37 8.28; Al 2.44 -3.64 7.92; Al 4.83 -4.18 -6.75; Al -2.36 0.15 -9.16; Al 2.44 0.15 -9.16; Al -4.77 4.01 -7.39; Al -4.77 2.60 8.04; Al -4.76 1.55 -8.48; Cu -1.16 -3.89 -9.05; Cu 1.24 -3.89 -9.06; Al 4.83 -1.74 -8.51; Al 4.84 -1.86 8.51; Al -2.36 4.43 8.65; Al 2.44 4.43 8.65; Al -2.35 3.38 -9.14; Al 2.45 3.38 -9.14; Al -2.35 -1.21 9.85; Al 2.44 -1.21 9.85; Al -2.35 2.01 9.86; Al 2.45 2.01 9.86; Cu -3.56 -3.89 -9.06; Cu 3.64 -3.89 -9.06; Al 0.05 0.67 10.53; Cu -1.15 -3.41 10.14; Cu 1.24 -3.41 10.14; Al 0.05 -0.51 -10.78; Cu -1.13 1.84 -10.70; Cu 1.23 1.84 -10.70; Al 0.05 3.83 10.42; Al -2.35 -2.28 -10.61; Al 2.45 -2.28 -10.61; Cu -3.56 -3.41 10.14; Cu 3.65 -3.41 10.15; Al 0.05 4.07 -10.68; Cu -3.57 1.84 -10.70; Cu 3.67 1.84 -10.70; Al -4.75 0.67 10.53; Al 4.85 -0.51 -10.78; Al 0.05 -1.76 11.72; Al 0.05 -3.59 -11.43; Al -4.75 3.83 10.42; Al -2.35 0.21 -11.93; Al 2.45 0.21 -11.93; Al -4.75 4.07 -10.68; Cu -1.16 2.32 12.13; Cu 1.26 2.31 12.13; Al -2.35 0.00 12.21; Al 2.45 0.00 12.21; Al 4.85 -1.76 11.72; Cu -3.54 2.31 12.13; Cu 3.64 2.32 12.13; Al -2.35 -3.05 12.30; Al -2.35 4.58 11.83; Al 2.45 -3.05 12.30; Al 2.45 4.58 11.83; Al 4.85 -3.59 -11.43; Cu -1.13 -1.67 -12.83; Cu 1.22 -1.67 -12.83; Al -2.35 3.22 -12.44; Al 2.45 3.22 -12.44; Al 0.05 0.85 -13.09; Cu -3.58 -1.67 -12.83; Cu 3.67 -1.67 -12.83; Al -4.75 0.85 -13.09; Al 0.05 4.12 -13.37; Al -4.75 4.12 -13.37"}, "run_times": ["relaxations with the learned potential PET-MAD, which propose the guest's sites, 3 runs (96 to 168 atoms): 46 to 601 s each on 16 vCPUs (AMD EPYC, Intel Xeon).", "r²SCAN relaxation, 21 runs (96 to 168 atoms): 78 to 422 s each on 8 vCPUs (AMD EPYC, Intel Xeon).", "r²SCAN single point, with a search for lower electronic states, in the DFT code, 2 runs (96 atoms): 360 to 375 s each on 8 vCPUs (AMD EPYC).", "PBEsol stresses of the perfect crystal, for its lattice, in the DFT code (6 atoms): 51 s on 16 vCPUs (AMD EPYC).", "PBEsol single point, with a search for lower electronic states, in the DFT code, 2 runs (96 atoms): 138 to 158 s each on 8 vCPUs (AMD EPYC).", "RPBE stresses of the perfect crystal, for its lattice, in the DFT code (6 atoms): 49 s on 16 vCPUs (AMD EPYC).", "RPBE single point, with a search for lower electronic states, in the DFT code, 2 runs (96 atoms): 108 to 138 s each on 8 vCPUs (AMD EPYC).", "r²SCAN single point, with a search for lower electronic states, in the DFT code, 5 runs (168 atoms): 38 to 39 s each on one H200.", "r²SCAN single point, with a search for lower electronic states, in the DFT code, 7 runs (168 atoms): 538 to 697 s each on 16 vCPUs (AMD EPYC, Intel Xeon).", "PBEsol single point, with a search for lower electronic states, in the DFT code, 4 runs (168 atoms): 16 to 21 s each on one H200.", "PBEsol single point, with a search for lower electronic states, in the DFT code (168 atoms): 19 s on one H100.", "RPBE single point, with a search for lower electronic states, in the DFT code, 3 runs (168 atoms): 18 to 23 s each on one H200.", "RPBE single point, with a search for lower electronic states, in the DFT code, 2 runs (168 atoms): 23 s each on one H100."]}